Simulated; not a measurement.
{"formula": "BaCuO2", "space_group": "Cmcm", "property": "magnetic ordering temperature, exchange couplings and magnons", "method": {"name": "r²SCAN linear response, with a classical Monte Carlo", "program": "The DFT code and UppASD 6.0.2"}, "notes": ["These values belong to the calculated collinear order, which may well not be the real one, and another order would have others.", "The spins are turned slightly, with all the electrons free to relax, and the energy is mapped on E = −Σ J e·e over pairs of unit vectors, so a positive J favours parallel spins.", "The model leaves out anisotropy, which can hold a collinear order against a small gain.", "The Curie–Weiss temperature is much rougher than an ordering temperature, and can have the wrong sign where couplings compete.", "A coupling's neighbours are the number of such pairs that an atom of its first site has, on average.", "With the same couplings, quantum spins S would have mean-field and Curie–Weiss temperatures (S + 1)/S times as large as these classical ones.", "The remaining notes are on the crystal's structure and ground state.", "r²SCAN can choose the wrong magnetic order, or give one to a crystal that really has none."], "caution": "Some of these results are doubtful; see the notes after them.", "structure": {"cell": {"a": 3.963, "b": 16.542, "c": 4.019}, "sites": [["Ba", "4c", 0, 0.1643, 0.25], ["Cu", "4c", 0, 0.4391, 0.25], ["O", "4c", 0, 0.3249, 0.25], ["O", "4c", 0, 0.5524, 0.25]], "relaxed_in": "r²SCAN", "starting_structure": "a calculated one from the Materials Project"}, "values": {"neel_temperature_K": null, "mean_field_temperature_K": 452, "curie_weiss_temperature_K": -356, "model_keeps_the_order": false, "magnon_bandwidth_meV": null, "mean_spins_with_what_they_induce_μB": {"Cu": 0.6}, "chief_couplings": [{"pair": "Cu–Cu", "distance_Å": 2.85, "neighbours": 1, "spins": "parallel", "J_meV": 0.7}, {"pair": "Cu–Cu", "distance_Å": 2.85, "neighbours": 1, "spins": "opposed", "J_meV": 0.1}, {"pair": "Cu–Cu", "distance_Å": 3.96, "neighbours": 2, "spins": "parallel", "J_meV": -0.18}, {"pair": "Cu–Cu", "distance_Å": 4.02, "neighbours": 2, "spins": "opposed", "J_meV": -51.1}, {"pair": "Cu–Cu", "distance_Å": 6.36, "neighbours": 2, "spins": "half opposed", "J_meV": -2.0}, {"pair": "Cu–Cu", "distance_Å": 8.04, "neighbours": 2, "spins": "parallel", "J_meV": 7.6}, {"pair": "Cu–Cu", "distance_Å": 8.51, "neighbours": 4, "spins": "parallel", "J_meV": 0.02}]}, "ground_state": {"method": "r²SCAN", "program": "dft", "energy_above_hull_meV_per_atom": 0, "magnetic_order": "antiferromagnetic"}, "notes_on_the_results": {"notes": ["In this calculation it is an insulator.", "All of one atom's couplings add up to: Cu +118 meV. In such a sum each counts as positive where it favours this order. The model fades them out between 7 and 14 Å, and each sum is of the faded ones, though the chief couplings are given whole. In the model, parallel spins lie 104 meV per spin above this order, with the structure held.", "Cooled in UppASD, the model ends in a spiral or canted state, 0.08 meV per spin below this order. That gain is 0.1% of the cooled state's energy. In that state the Cu–Cu pairs at 6.36 Å that are opposed in this order have a mean cosine of −0.29, and the Cu–Cu pairs at 6.36 Å that are parallel in this order have a mean cosine of +0.29.", "In a classical Monte Carlo (UppASD) the cooled state orders at 15 K, against 452 K in mean field. Since that state isn't the collinear order that was calculated, only the mean-field figure, which is nearly the same for both, is given as a value. Its couplings of over a twentieth of the strongest join the spins only into chains. The Monte Carlo's figure then rests on what little holds the order together, and on the shape of the sample that was simulated, so it isn't given as a value. Whether and where the real crystal orders would also depend on quantum fluctuations and on the anisotropy, which is left out.", "The response is on a k-mesh of 80 points, with a smearing of 0.05 eV.", "On Cu, r²SCAN's magnons are probably too high, as Sr₂CuO₂Cl₂'s are by nearly half.", "The remaining notes are on the crystal's structure and ground state.", "Without a U, the gap in r²SCAN of a compound with moments on an open d shell can be several times too narrow."]}, "run_times": {"this_property": ["r²SCAN single point (16 atoms, 80 k-points, spin-polarised, light settings): 12 s on 16 vCPUs (AMD EPYC).", "r²SCAN single point with exchange couplings (16 atoms, 80 k-points, spin-polarised): 88 s on 16 vCPUs (Intel Xeon).", "UppASD, classical Heisenberg Monte Carlo temperature scan with the model's ground state and spin waves (4 spins and 348 couplings per cell, supercells of some thousands of spins): 6.4 min on 2 vCPUs (AMD EPYC).", "Together these used 39 vCPU-minutes."]}}